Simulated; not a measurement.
{"formula": "LiC5H3O2N4·2H2O", "space_group": "P1", "property": "second-order optical susceptibility", "method": {"name": "r²SCAN perturbation theory to third order, for the electrons at low frequency with the ions held, on the structure from r²SCAN+rVV10", "program": "The DFT code, with our own scripts for the figures over directions", "known_error": "In our tests on 17 crystals with gaps over 1.5 eV in r²SCAN, a main entry was typically 15% from the one measured with infrared light and at worst 3 times it, in NaNO₂, and small entries were far rougher."}, "notes": ["The response has local fields but no excitons, and keeps r²SCAN's own gap, which is about 3.6 eV on its k-mesh, though a mesh can miss the band edges.", "d is half of χ⁽²⁾, in Voigt's notation with x along a and y in the plane of a and b. Symmetry, and Kleinman's at low frequency, gives the entries that aren't listed, and all change sign in the inverted crystal.", "A powder's d is Kurtz and Perry's root mean square over orientations, which ignores phase matching. The largest d is a size, without its sign.", "Miller's ratio is the powder's d over the cube of the mean linear susceptibility.", "The groups that contain hydrogen are held in one orientation here. In a real crystal such groups often turn or are disordered, which can average their share of the effect away.", "The remaining notes are on the crystal's structure and ground state.", "The gap in r²SCAN+rVV10 is typically 20 to 30% too narrow, by our tests."], "values": {"powder_d_pm_per_V": 1.34, "largest_d_with_pump_and_harmonic_polarised_alike_pm_per_V": 2.3, "light_polarised_for_that_d": "at θ = 27° from z and φ = −121° from x", "d_pm_per_V": {"d33": -1.6, "d23": 0.93, "d12": 0.79, "d14": -0.79, "d22": -0.78, "d11": 0.67, "d31": 0.48, "d16": -0.39, "d32": 0.27, "d13": 0.14}, "refractive_indices_for_light_polarised": {"at θ = 76° from z and φ = 42° from x": 1.423, "at θ = 28° from z and φ = 159° from x": 1.742, "at θ = 66° from z and φ = −54° from x": 1.784}, "miller_ratio_pm_per_V": 0.25}, "structure": {"cell": {"a": 4.434, "b": 5.44, "c": 8.351, "alpha": 105.48, "beta": 103.2, "gamma": 94.7}, "sites": [["Li", "1a", -0.0038, 0.0018, 0.0005], ["C", "1a", 0.1162, 0.6483, 0.5011], ["C", "1a", 0.2314, 0.6192, 0.7643], ["C", "1a", 0.7942, 0.9838, 0.5326], ["C", "1a", 0.93, 0.7681, 0.264], ["C", "1a", 0.9769, 0.822, 0.6062], ["O", "1a", 0.3772, 0.2153, 0.166], ["O", "1a", 0.6456, 0.1468, 0.6044], ["O", "1a", 0.7402, 0.2554, 0.9455], ["O", "1a", 0.8858, 0.7556, 0.1067], ["N", "1a", 0.0528, 0.8007, 0.7713], ["N", "1a", 0.1019, 0.6138, 0.3342], ["N", "1a", 0.2767, 0.5209, 0.6047], ["N", "1a", 0.7877, 0.9469, 0.3617], ["H", "1a", 0.3025, 0.3752, 0.2219], ["H", "1a", 0.3364, 0.5517, 0.8715], ["H", "1a", 0.4111, 0.3791, 0.5733], ["H", "1a", 0.4986, 0.2528, 0.0886], ["H", "1a", 0.6471, 0.0503, 0.2973], ["H", "1a", 0.6917, 0.2129, 0.8187], ["H", "1a", 0.8249, 0.4414, 0.993]], "relaxed_in": "r²SCAN+rVV10", "starting_structure": "a measured one from the Crystallography Open Database"}, "ground_state": {"method": "r²SCAN+rVV10", "program": "dft", "energy_above_hull_meV_per_atom": 81, "magnetic_order": "none"}, "notes_on_the_results": {"notes": ["The remaining notes are on the crystal's structure and ground state.", "Its volume ends 5% smaller than in the measured structure from which it began. The calculation leaves out thermal and zero-point expansion."]}, "run_times": {"this_property": ["r²SCAN DFPT Raman tensors and χ⁽²⁾ with their ground state (21 atoms, 24 k-points, 60-point k-mesh for the density and further k-points of its own for the field's response): 37 s on 16 vCPUs (AMD EPYC)."]}}